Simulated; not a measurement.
{"formula": "Cr3CN", "space_group": "Cmcm", "property": "magnetic ground state among collinear orders", "method": {"name": "r²SCAN", "program": "dft", "known_error": "On metals of V to Ni other than oxides and halides in our tests, it told rightly whether a magnet has a net moment or is an antiferromagnet in 82 of 96, made strong magnets' net moments 14% too large on average, and gave moments to 13 of 22 that have no magnetic order. Its competing phases and elements may have used any of our builds. Put on one zero, their energies agreed within 0.13 meV per atom in nine of ten, but about one magnetic run in fifty ended in another state."}, "notes": ["The moments are spins alone, and a site's is that within a sphere whose radius is about 0.4 of its atom's shortest bond.", "A label such as Cr1 counts that element's sites, in the structure's order.", "Plain r²SCAN's moments in the antiferromagnetic metals that we tested were about right where the measured ones are large, but 1 to 2 μB too high where those are about 2 μB or less. Plain r²SCAN also gives moments, small or large, to many metals that have no magnetic order.", "r²SCAN puts the magnetic metals Cr, Fe and Co too low in energy beside many of their compounds, so this crystal's energy above the hull may be too high."], "caution": "Some of these results are doubtful; see the notes after them.", "structure": {"cell": {"a": 2.942, "b": 9.369, "c": 6.907}, "sites": [["Cr", "4c", 0, 0.0927, 0.25], ["Cr", "8f", 0, 0.3608, 0.0743], ["C", "4c", 0, 0.738, 0.25], ["N", "4a", 0, 0, 0]], "relaxed_in": "r²SCAN", "starting_structure": "a calculated one, made by putting other elements into a structure from the Materials Project or the Crystallography Open Database and relaxing it with the learned potential PET-OMat"}, "values": {"magnetic_order": "antiferromagnetic", "kind_of_order_is_decided_in_this_method": true, "net_moment_μB_per_formula_unit": 0.0, "site_moments_μB": {"Cr1": [1.56, -1.56], "Cr2": [2.05, -2.05]}, "list_of_orders": [{"order": "spins opposed in all of the Cr2–Cr2 pairs at 2.44 Å, all at 2.76 Å, all at 2.79 Å, none of the Cr1–Cr1 pairs at 3.93 Å and all of the Cr2–Cr2 pairs at 4.04 Å", "energy_meV_per_magnetic_atom": -242}, {"order": "the ground state's order (spins opposed in all of the Cr2–Cr2 pairs at 2.44 Å, half at 2.76 Å, half at 2.79 Å, half of the Cr1–Cr1 pairs at 3.93 Å and half of the Cr2–Cr2 pairs at 4.04 Å)", "energy_meV_per_magnetic_atom": -241}, {"order": "spins opposed in all of the Cr2–Cr2 pairs at 2.44 Å, none at 2.76 Å, all at 2.79 Å, none of the Cr1–Cr1 pairs at 3.93 Å and none of the Cr2–Cr2 pairs at 4.04 Å", "energy_meV_per_magnetic_atom": -210}, {"order": "spins opposed in all of the Cr2–Cr2 pairs at 2.44 Å, all at 2.76 Å, all at 2.79 Å, all of the Cr1–Cr1 pairs at 3.93 Å and all of the Cr2–Cr2 pairs at 4.04 Å", "energy_meV_per_magnetic_atom": -199}, {"order": "parallel spins (1.5 μB on Cr)", "energy_meV_per_magnetic_atom": 0}]}, "ground_state": {"method": "r²SCAN", "program": "dft", "energy_above_hull_meV_per_atom": 123}, "notes_on_the_results": {"notes": ["By their coarse meshes of k-points, the list's energies can be several meV off.", "Spins are opposed in all of the Cr2–Cr2 pairs at 2.43 Å and in all of the Cr1–Cr2 pairs at 2.71 Å. The spins form (001) layers 1.0 to 1.2 Å apart, two up and two down. The pairs that N bridges at over 140° are Cr–N–Cr at 3.87 Å (180°) and 4.06 Å (180°), half opposed.", "This is the lowest state found from 38 collinear starts. The list's distances and energies, per Cr, are from rougher runs with fewer k-points, on one structure close to the final one. With the two compared states relaxed and with the full k-points, this state lies 84 meV per Cr below the state that parallel spins led to. The order that is lowest in the list ends 13.5 meV per Cr above this one. Some spins of a parallel start turned over by themselves, so there is no relaxed parallel state to compare with. The list leaves out further states, from −181 up.", "By our own fit to the orders' energies, the couplings compete. So a non-collinear order, which this search leaves out, may be lower.", "In its magnetic order, a distortion strains the crystal by up to 1.4% and shifts atoms by up to 0.08 Å, which is averaged out in the structure that is given. Before that averaging, half of Cr2 has 2 N at 2.05 Å and half has 2 N at 2.01 Å."]}}